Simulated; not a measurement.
{"material": "amorphous Hf₆₂Si₃₈ oxynitride with 50% N", "nominal_atomic_percent": {"Hf": 23.85, "N": 30.77, "O": 30.77, "Si": 14.62}, "how_its_cells_were_made": "The learned potential PET-MAD-S 1.6 cooled 6 melts of about 102 atoms (starting temperature 4000 to 4500 K) at 89 to 99 K/ps, with its pressure corrected to DFT's, to 45% of their starting temperature, and then to 300 K in a few ps. VASP, in r²SCAN+rVV10 without spin, then relaxed each glass's atoms and volume at 0 K. Springs kept the hot anions from pairing. So fast a quench leaves more disorder than a real glass has, and the composition may really crystallise or unmix.", "cell": "Number 6 of 6. One cell's values scatter about the glass's.", "atoms_in_the_cell": {"Hf": 25, "N": 32, "O": 32, "Si": 15}, "structure": {"method": "A learned potential's quench, last relaxed in r²SCAN+rVV10 by our DFT code.", "cubic_cell_side_angstrom": 10.876, "positions_angstrom": {"Hf": [[7.25, 1.9, 3.53], [1.75, 10.32, 1.35], [0.29, 9.86, 8.66], [9.39, 7.69, 3.16], [1.74, 7.4, 2.64], [1.14, 2.16, 9.56], [5.97, 10.12, 5.46], [4.79, 8.79, 1.35], [7.05, 0.44, 8.3], [3.72, 0.14, 9.89], [9.54, 10.33, 5.78], [4.96, 5.5, 8.17], [9.51, 0.41, 0.1], [9.18, 2.7, 8.91], [6.56, 2.89, 0.07], [4.08, 1.85, 1.74], [8.25, 7.91, 8.84], [10.43, 1.79, 2.89], [4.96, 4.62, 4.77], [8.85, 4.62, 4.14], [1.16, 5.34, 8.55], [2.62, 7.92, 9.88], [0.62, 2.99, 6.19], [3.26, 7.91, 6.6], [3.91, 2.29, 7.69]], "N": [[9.72, 8.89, 7.6], [10.87, 7.64, 1.64], [2.39, 0.7, 8.33], [3.1, 6.44, 8.35], [5.06, 6.27, 6.07], [3.39, 3.32, 3.66], [8.92, 6.81, 10.45], [10.35, 0.85, 8.97], [6.02, 2.33, 1.97], [5.3, 8.69, 7.05], [9.88, 9.28, 10.29], [0.01, 0.29, 1.66], [0.85, 3.46, 2.19], [8.01, 6.23, 3.18], [7.63, 10.53, 6.51], [7.01, 3.79, 4.84], [10.87, 6.43, 6.9], [10.29, 2.5, 10.85], [2.88, 3.6, 8.91], [2.84, 8.0, 1.08], [4.42, 9.02, 9.87], [3.19, 9.98, 5.71], [3.15, 0.7, 3.35], [0.13, 3.46, 8.12], [9.79, 8.48, 4.99], [6.21, 6.93, 8.87], [4.71, 2.0, 10.35], [5.24, 3.63, 6.89], [7.99, 7.03, 6.83], [7.76, 1.45, 9.97], [2.72, 1.83, 6.05], [3.37, 3.73, 1.02]], "O": [[9.7, 4.89, 1.12], [0.97, 1.94, 4.34], [6.59, 8.32, 4.86], [1.76, 9.38, 3.31], [6.36, 10.04, 0.99], [0.95, 4.54, 10.43], [6.7, 10.73, 3.56], [5.1, 0.62, 8.08], [2.47, 5.63, 2.83], [4.35, 9.1, 3.39], [1.77, 9.76, 10.26], [2.04, 7.14, 5.09], [6.94, 9.44, 9.12], [7.1, 4.99, 1.0], [2.03, 8.81, 7.9], [6.05, 7.31, 1.48], [8.46, 9.12, 2.28], [6.04, 1.51, 5.35], [8.81, 3.11, 2.88], [1.63, 4.67, 5.92], [10.67, 5.95, 4.18], [8.28, 0.8, 1.84], [8.16, 4.19, 9.86], [0.67, 7.12, 9.82], [5.43, 5.37, 3.09], [3.85, 10.67, 1.07], [5.25, 4.41, 9.95], [2.22, 1.27, 0.19], [9.83, 3.56, 5.5], [7.68, 2.38, 7.37], [0.58, 0.06, 6.47], [9.26, 0.89, 4.38]], "Si": [[3.13, 10.01, 3.99], [8.48, 5.31, 0.14], [2.43, 4.1, 2.39], [6.63, 6.04, 2.24], [0.82, 6.07, 5.48], [2.22, 0.23, 6.65], [5.57, 8.5, 8.75], [2.63, 1.97, 4.33], [7.42, 10.3, 2.14], [0.04, 3.88, 0.76], [6.6, 2.84, 6.21], [6.39, 7.42, 6.22], [3.87, 3.56, 10.33], [10.33, 7.73, 0.02], [9.61, 7.59, 6.48]]}}, "density": {"method": "The volume that VASP's r²SCAN+rVV10 gave after the learned potential's quench.", "known_error": "It was 4% from the measured density (root mean square) in 45 oxide glasses and dense films.", "g_per_cm3": 7.54}, "thermal_conductivity": {"method": "Calculated by the harmonic theory of Allen and Feldman, in r²SCAN+rVV10 without spin, by our plane-wave PAW DFT code. That relaxed the cell's atoms again at its volume, to 0.003 eV/Å, and found its force constants by perturbation theory, at 500 eV and Γ. They were interpolated to 4×4×4 wavevectors, with the long-ranged forces of the Born charges. A mode's diffusivity sums its couplings to the others by the heat flux, and we gave that sum's delta function a Gaussian's standard deviation of 1.3 meV, which is four spacings of the lower half of the modes. The modes have Bose–Einstein statistics, and the structure is frozen at every temperature. Anharmonicity, the long free paths of sound waves, any electrons' heat and a film's interfaces are left out.", "known_error": "It usually reads low, and it failed its check on films. For about 55 bulk oxide glasses at room temperature, it gave a median 0.8 of the measured value, and 0.65 to 1.1 for eight in ten. About a quarter of those were measured as diffusivities, which we multiplied by our own heat capacities. For 19 oxide and nitride films the median was 0.8 too, but that range was 0.5 to 1.6, and it predicted the changes between one laboratory's films no better than assuming none. In–Zn and In–Ga–Zn oxides read 0.45 to 0.75, and no oxide of Hf or Zr could be checked. Other temperatures are nearly unchecked, and the cold values can be much lower still, as Si₃N₄'s was at 100 K.", "at_300_k_w_per_m_k": 0.633, "along_x_y_and_z_at_300_k_w_per_m_k": [0.631, 0.638, 0.631], "by_temperature_w_per_m_k": {"100 K": 0.31, "150 K": 0.422, "200 K": 0.511, "250 K": 0.581, "300 K": 0.633, "400 K": 0.705, "500 K": 0.747, "600 K": 0.774}}, "dielectric_response": {"method": "Perturbation theory in r²SCAN+rVV10 by our DFT code, on a shifted 2×2×2 mesh, with the ions' part from the harmonic modes at Γ. One soft mode can dominate that part in a cell.", "known_error": "These weren't themselves checked against measurements. In 356 oxide cells both constants were a median 2% above those of a method in VASP, whose static constant erred by about 25% against measured oxides. That one was 1.6 to 1.8 times too high for five of nine films with much La or Zr, and only 0.4 to 0.6 of the four highest measured constants, those of Nb₂O₅, SrTa₂O₆, LaLuO₃ and a bismuth borate.", "electronic_dielectric_constant": 4.9, "static_dielectric_constant": 16.6, "mean_born_charges_e": {"Hf": 4.7, "N": -2.89, "O": -2.39, "Si": 3.42}}, "run_times": ["r²SCAN+rVV10 relaxation, perturbation theory with a field and Allen–Feldman sums in our DFT code (104 atoms): 772 s on 16 vCPUs (AMD EPYC)."]}